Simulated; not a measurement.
{"formula": "Sr3Au3Ga8", "space_group": "C2/m", "property": "optical response and colour of a metal", "method": {"name": "r²SCAN", "program": "dft", "known_error": "In our tests on 21 metals, its reflectance near 633 nm missed the measured one by 4 percentage points in the median, but by 19 to 28 in copper, TiN and AuAl₂, and in an earlier test by 38 in VN."}, "notes": ["The spectrum is that of independent particles, without local fields or spin–orbit coupling. The free electrons' damping isn't calculated, but taken as 0.1 eV. The transitions between bands are smeared by 0.1 eV, and their lifetimes, which would smooth peaks and dips, are left out.", "A reflectance is a flat surface's at normal incidence, and the colour is that of its mirror reflection in daylight. They and ε are means over polarisations. The film is free-standing and has that mean ε, and the sunlight is AM1.5G. The sphere is far smaller than the wavelength, and a value for a range is a mean over photon energy.", "r²SCAN puts the filled d bands of Au too high, so any transitions from them begin too low, in a true metal by some tenths of an eV.", "The lowest plasmon is taken as the first energy at which ε₁ rises through zero with an ε₂ under 2, or under 5 if that zero is sharp. The strongest peak of energy loss can lie far higher. Over 8 eV ε₁ often grazes zero, so the plasmon can be many eV wide, and another zero could have counted. Its energy hasn't been tested against measurement."], "values": {"unscreened_plasma_energy_of_free_electrons_eV": 3.69, "least_unscreened_plasma_energy_over_polarisations_eV": 3.13, "polarisation_of_plasmon_and_onset": "in the direction in which the crystal conducts best", "lowest_plasmon_eV": 12.77, "interband_onset_eV": null, "reflectance_percent": {"450 nm": 60, "550 nm": 62, "633 nm": 66, "650 nm": 67}, "permittivity_at_633_nm": {"ε1": -12, "ε2": 22}, "interband_ε2": {"0.5 eV": 94, "0.75 eV": 69, "1 eV": 49, "1.25 eV": 41, "1.5 eV": 33, "2 eV": 21, "3 eV": 12, "5 eV": 5.4}, "plasmonic_quality_−ε1/ε2_at_633_nm": 0.52, "colour_CIELAB": {"L*": 83, "a*": 1, "b*": 3, "C*": 3}, "sunlight_absorbed_by_an_opaque_piece_percent": 33, "daylight_through_a_10_nm_film_percent": 22, "width_of_hyperbolic_range_eV": 0.0, "absorption_of_a_small_sphere_in_water_um2_per_um3": {"400 to 700 nm": 16, "700 to 1350 nm": 3.7}, "mean_interband_ε2_from_800_to_2500_nm": 55}, "structure": {"cell": {"a": 16.354, "b": 4.497, "c": 9.762, "beta": 125.86}, "sites": [["Sr", "2a", 0, 0, 0], ["Sr", "4i", 0.2987, 0, 0.2971], ["Au", "2c", 0, 0, 0.5], ["Au", "4i", 0.3475, 0, 0.9883], ["Ga", "4i", 0.1454, 0, 0.8666], ["Ga", "4i", 0.1443, 0, 0.426], ["Ga", "4i", 0.339, 0, 0.7053], ["Ga", "4i", 0.4979, 0, 0.6902]], "relaxed_in": "r²SCAN", "starting_structure": "a calculated one from the Alexandria database"}, "ground_state": {"method": "r²SCAN", "program": "dft", "energy_above_hull_meV_per_atom": 94, "magnetic_order": "none"}, "notes_on_the_results": {"notes": ["The free electrons' plasma energy is 3.69 eV (4.6 along b, 3.2 at 26° from a and 3.1 at 61° from c). The plasmon is given for light polarised in the direction in which the crystal conducts best. With the transitions between bands, the lowest plasmon lies at 12.77 eV, where that polarisation's ε₁ rises through zero and ε₂, with the free electrons' part, is 0.67.", "For light polarised in the direction in which the crystal conducts best, the ε₂ of the transitions between bands is already over 1 at 0.3 eV, the lowest energy that is looked at, so no onset is given. A clear window, in which it stays under 1 just above the plasmon, is looked for only where the plasmon lies under 5 eV.", "At 633 nm, depending on the polarisation, the reflectance runs from 60 to 70%, a contrast of 10 points.", "The absorption of a small sphere of it in water has no strong, clear peak between 0.5 and 5 eV, but rises to 103 μm² per μm³ by 5 eV. The sphere's plasmon needs ε₁ near −3.5 and a small ε₂.", "From 0.39 eV to 1.35 eV, ε₁ is negative for one polarisation and positive for another. But to count as hyperbolic it has to be larger in size than ε₂ in both, and no such range is 0.05 eV wide. Within that stretch it comes nearest at 1.16 eV, where ε is −22 + 43i along b and 6.1 + 47i nearly perpendicular to the bc plane."]}, "run_times": {"this_property": ["r²SCAN single point with independent-particle optics (14 atoms, 240 k-points, 195 bands, k·p interpolation between the k-points): 64 s on 16 vCPUs (AMD EPYC)."]}}